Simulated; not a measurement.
{"formula": "TlGd(CO3)2", "space_group": "C2/c", "property": "relaxed structure and formation energy", "method": {"name": "r²SCAN", "program": "our DFT code", "known_error": "On oxides and halides in our tests, it missed measured formation enthalpies by 0.07 eV per atom and volumes by 1% on average. Its competing phases and elements may have used any of our builds. Put on one zero, their energies agreed within 0.13 meV per atom in nine of ten, but about one magnetic run in fifty ended in another state."}, "notes": ["A learned potential took the relaxation's first steps, and DFT finished it. No distortion of lower symmetry was looked for, except any that an order of spins or orbitals brings, so the crystal may be unstable against one.", "The values with spin–orbit coupling rest on a further run, with no atom moved and the spins started along c. All the others leave it out. In our tests on six compounds, our DFT code and VASP differed by 0.01 eV per atom on average in the coupling's effect on the formation energy.", "The hull is built from a list of measured and predicted phases of these elements, in the same method. Most of those were relaxed by a learned potential and then loosely by DFT, which in a few left the potential's cell as it was.", "Without spin–orbit coupling, which lowers free atoms of Tl, Pb, Bi and Po, the cohesive energy is too high.", "A label such as O1 counts that element's sites, in the structure's order.", "Our list of phases has no other structure of this formula, so none was compared.", "The gap in r²SCAN is typically 20 to 30% too narrow, by our tests.", "With spin–orbit coupling a gap in r²SCAN is usually too narrow, so it needn't be nearer the real one than the gap without.", "r²SCAN can choose the wrong magnetic order, or give one to a crystal that really has none."], "caution": "Some of these results are doubtful; see the notes after them.", "values": {"formation_energy_eV_per_atom": -2.058, "energy_above_hull_meV_per_atom": 0, "cohesive_energy_eV_per_atom": 5.9, "band_gap_eV": 4.23, "gap_is_direct": true, "least_direct_gap_eV": 4.23, "density_g_per_cm3": 5.77, "volume_Å3_per_atom": 13.85, "magnetic_order": "antiferromagnetic", "kind_of_order_is_decided_in_this_method": false, "net_moment_μB_per_formula_unit": 0.0, "formation_energy_with_spin_orbit_eV_per_atom": -2.039, "band_gap_with_spin_orbit_eV": 4.1, "dimensions_of_bonding": 3, "is_polar": false, "nearest_neighbours_Å": {"C–O": 1.26, "Gd–O": 2.32, "Tl–O": 2.85}, "neighbours": {"Tl": "12 O at 2.85 to 3.48 Å [4 more O at 4.05 to 4.09 Å]", "Gd": "8 O at 2.32 to 2.53 Å", "C": "3 O (1 at 1.26, 1 at 1.29 and 1 at 1.31 Å)", "O1": "1 C at 1.31 Å, 2 Gd at 2.37 and 2.53 Å and 1 Tl at 2.96 Å", "O2": "1 C at 1.26 Å, 1 Gd at 2.32 Å and 3 Tl (1 at 3.29, 1 at 3.38 and 1 at 3.48 Å)", "O3": "1 C at 1.29 Å, 1 Gd at 2.41 Å and 2 Tl at 2.85 and 2.91 Å"}, "shortest_distances_of_other_pairs_Å": {"Tl–C": 3.24}, "lowest_mixture_of_other_formulas": [{"formula": "Gd2(CO3)3", "space_group": "I2_13", "share_of_atoms": 0.7, "formation_energy_eV_per_atom": -2.402, "structure_is_by_analogy": true}, {"formula": "Tl2CO3", "space_group": "C2/m", "share_of_atoms": 0.3, "formation_energy_eV_per_atom": -1.226, "structure_is_from": "the Materials Project"}], "energy_above_that_mixture_meV_per_atom": -9}, "structure": {"cell": {"a": 8.849, "b": 9.452, "c": 7.11, "beta": 111.29}, "sites": [["Tl", "4e", 0, 0.1092, 0.25], ["Gd", "4e", 0, 0.5992, 0.25], ["C", "8f", 0.2273, 0.3779, 0.2519], ["O", "8f", 0.0854, 0.3812, 0.1062], ["O", "8f", 0.1719, 0.22, 0.7342], ["O", "8f", 0.2433, 0.0211, 0.6186]], "relaxed_in": "r²SCAN", "before_relaxation": {"source": "a guess, made by putting other elements into another crystal's structure, and relaxing or resizing it with learned potentials", "space_group": "C2/c", "cell": {"a": 8.794, "b": 9.442, "c": 7.175, "beta": 111.46}, "sites": [["Tl", "4e", 0, 0.1073, 0.25], ["Gd", "4e", 0, 0.596, 0.25], ["C", "8f", 0.2269, 0.376, 0.2489], ["O", "8f", 0.0833, 0.3817, 0.104], ["O", "8f", 0.1729, 0.223, 0.7395], ["O", "8f", 0.2415, 0.0236, 0.6198]]}}, "notes_on_the_results": {"notes": ["The lowest orders that were compared lie within 1 meV per magnetic atom of each other, so in this method the crystal would order only below about 10 K, if at all, unless other pairs of spins couple more strongly.", "Through its 12 O, Tl shares faces with 2 Tl, edges with 2 Tl, 6 Gd and 6 C, and corners with 4 Tl and 2 Gd. Through its 8 O, Gd shares edges with 6 Tl, 2 Gd and 2 C, and corners with 2 Tl and 4 C. Through its 3 O, C shares edges with 3 Tl and 1 Gd, and corners with 2 Gd.", "The formation energy is relative to hcp Tl, ferromagnetic hcp Gd, graphite and O₂ molecules.", "The relaxed crystal is itself among the listed phases, one built by analogy with a form of TlYC₂O₆.", "The magnetic order is undecided, since the lowest states are too close to rank with confidence.", "The band gap is direct, at Γ."]}, "run_times": {"relaxation_and_ground_state": ["The learned potential PET-OMat, first guess at the structure, which DFT may not use (20 atoms): 10 s on 4 vCPUs (Intel Xeon).", "Our DFT code, r²SCAN single point, 5 runs (20 atoms, spin-polarised): from 13 s (3×3×3 k-mesh, light settings) to 30 s (45 k-points) on 4 vCPUs (Intel Xeon), summing to 1.8 min.", "Our DFT code, r²SCAN single point, 11 runs (spin-polarised, light settings): from 4 s (20 atoms, 48 k-points) to 11 s (40 atoms, 24 k-points) on 16 vCPUs, summing to 77 s.", "Our DFT code, r²SCAN relaxation, 3 runs (20 atoms, spin-polarised): from 10 s (144 k-points, 2 steps) to 37 s (45 k-points, 9 steps) on 16 vCPUs, summing to 62 s.", "Our DFT code, r²SCAN single point with band energies, 3 runs (20 atoms, spin-polarised): from 13 s (3×3×3 k-mesh, bands at 12 k-points) to 82 s (144 k-points, bands at 106 k-points) on 16 vCPUs, summing to 1.9 min.", "Our DFT code, r²SCAN+SOC single point with band energies, 2 runs (20 atoms, 3×3×3 k-mesh): 51 s (with a search for the band edges over many further k-points) and 52 s (bands at 12 k-points) on 16 vCPUs (Intel Xeon).", "Together these used 1.7 vCPU-hours."]}}